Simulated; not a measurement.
{"formula": "La2PdGe2", "space_group": "C2/m", "property": "optical response and colour of a metal", "method": {"name": "r²SCAN", "program": "dft", "known_error": "In our tests on 21 metals, its reflectance near 633 nm missed the measured one by 4 percentage points in the median, but by 19 to 28 in copper, TiN and AuAl₂, and in an earlier test by 38 in VN."}, "notes": ["The spectrum is that of independent particles, without local fields or spin–orbit coupling. The free electrons' damping isn't calculated, but taken as 0.1 eV. The transitions between bands are smeared by 0.1 eV, and their lifetimes, which would smooth peaks and dips, are left out.", "A reflectance is a flat surface's at normal incidence, and the colour is that of its mirror reflection in daylight. They and ε are means over polarisations. The film is free-standing and has that mean ε, and the sunlight is AM1.5G. The sphere is far smaller than the wavelength, and a value for a range is a mean over photon energy.", "r²SCAN misplaces the f levels of La, so the transitions from or to them are unreliable.", "The lowest plasmon is taken as the first energy at which ε₁ rises through zero with an ε₂ under 2, or under 5 if that zero is sharp. The strongest peak of energy loss can lie far higher. Over 8 eV ε₁ often grazes zero, so the plasmon can be many eV wide, and another zero could have counted. Its energy hasn't been tested against measurement."], "values": {"unscreened_plasma_energy_of_free_electrons_eV": 1.66, "least_unscreened_plasma_energy_over_polarisations_eV": 1.1, "polarisation_of_plasmon_and_onset": "in the direction in which the crystal conducts best", "lowest_plasmon_eV": 13.36, "interband_onset_eV": null, "reflectance_percent": {"450 nm": 43, "550 nm": 45, "633 nm": 47, "650 nm": 47}, "permittivity_at_633_nm": {"ε1": 6.4, "ε2": 17}, "interband_ε2": {"0.5 eV": 37, "0.75 eV": 26, "1 eV": 19, "1.25 eV": 18, "1.5 eV": 17, "2 eV": 17, "3 eV": 11, "5 eV": 8.9}, "colour_CIELAB": {"L*": 73, "a*": 1, "b*": 2, "C*": 3}, "sunlight_absorbed_by_an_opaque_piece_percent": 53, "daylight_through_a_10_nm_film_percent": 29, "width_of_hyperbolic_range_eV": 0.0, "absorption_of_a_small_sphere_in_water_um2_per_um3": {"400 to 700 nm": 15, "700 to 1350 nm": 5.3}, "mean_interband_ε2_from_800_to_2500_nm": 22}, "structure": {"cell": {"a": 11.152, "b": 4.422, "c": 11.366, "beta": 117.81}, "sites": [["La", "4i", 0.0905, 0, 0.3934], ["La", "4i", 0.2948, 0, 0.8565], ["Pd", "4i", 0.4305, 0, 0.1854], ["Ge", "4i", 0.0304, 0, 0.9078], ["Ge", "4i", 0.3787, 0, 0.3903]], "relaxed_in": "r²SCAN", "starting_structure": "a calculated one from the Alexandria database"}, "ground_state": {"method": "r²SCAN", "program": "dft", "energy_above_hull_meV_per_atom": 5, "magnetic_order": "none"}, "notes_on_the_results": {"notes": ["The free electrons' plasma energy is 1.66 eV (1.9 along b, 1.8 nearly perpendicular to the ab plane and 1.1 at 6° from a). The plasmon is given for light polarised in the direction in which the crystal conducts best. That polarisation's ε₁ first rises through zero at 0.73 eV, but with an ε₂ of 21 that is too damped to count as a plasmon. The lowest zero that is sharp, or has little loss, is the plasmon at 13.36 eV.", "For light polarised in the direction in which the crystal conducts best, the ε₂ of the transitions between bands is already over 1 at 0.3 eV, the lowest energy that is looked at, so no onset is given. A clear window, in which it stays under 1 just above the plasmon, is looked for only where the plasmon lies under 5 eV.", "At 633 nm, depending on the polarisation, the reflectance runs from 44 to 51%, a contrast of 7 points.", "The absorption of a small sphere of it in water has no strong, clear peak between 0.5 and 5 eV, but rises to 56 μm² per μm³ by 5 eV. The sphere's plasmon needs ε₁ near −3.5 and a small ε₂.", "From 3.86 eV to 4.87 eV, ε₁ is negative for one polarisation and positive for another, and that is the widest of several such stretches. But to count as hyperbolic it has to be larger in size than ε₂ in both, and no such range is 0.05 eV wide. Within that stretch it comes nearest at 4.02 eV, where ε is −2.5 + 13i at 56° from a and 2.3 + 12i at 28° from c."]}, "run_times": {"this_property": ["r²SCAN single point with independent-particle optics (10 atoms, 288 k-points, 144-point k-mesh for the optics, 196 bands, k·p interpolation between the k-points): 70 s on 16 vCPUs (AMD EPYC)."]}}